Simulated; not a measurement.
{"formula": "FeNi6Pt12", "space_group": "R-3", "property": "electric field gradients and quadrupole couplings", "method": {"name": "r²SCAN", "program": "our DFT code", "known_error": "These runs use our DFT code's usual PAW data, as the ground state did."}, "notes": ["The gradients are for atoms at rest. Vzz is the tensor's principal value of largest size. A coupling is the size of eQVzz/h, for the isotope's tabulated quadrupole moment Q (Stone, IAEA, INDC(NDS)-0833, 2021). A site's number counts its element's sites in the structure's order.", "Spin–orbit coupling is left out, which can move the gradients at and beside Pt. In our tests it moved some heavy elements' by next to nothing, and Bi's in Bi₂Se₃ by over half.", "The gradients are those of the magnetic state, whose order, uneven filling of the orbitals or slight distortion can give a site a gradient or an asymmetry that the structure's symmetry forbids. Where it makes a site's atoms differ, the largest is given. An NQR line leaves out the hyperfine field of that order, which would split it.", "The remaining notes are on the crystal's structure and ground state.", "r²SCAN puts the magnetic metals Cr, Fe and Co too low in energy beside many of their compounds, so one that has been made can seem unstable, most of all where that element is among its competing phases.", "r²SCAN can give a metal moments that are too large, or that the real one lacks, and can choose the wrong order."], "caution": "Some of these results are doubtful; see the notes after them.", "structure": {"cell": {"a": 11.732, "c": 6.652}, "sites": [["Fe", "3a", 0, 0, 0], ["Ni", "18f", 0.0358, 0.2837, 0.3327], ["Pt", "18f", 0.0119, 0.14, 0.6665], ["Pt", "18f", 0.0672, 0.5616, 0.6686]], "relaxed_in": "r²SCAN", "starting_structure": "a calculated one from the Alexandria database"}, "values": {"sites": {"Fe": {"Vzz_1e21_V_per_m2": 0.18, "asymmetry": 0.0}, "Ni": {"Vzz_1e21_V_per_m2": -2.95, "asymmetry": 0.82, "isotope": "61Ni", "quadrupole_coupling_size_MHz": 11.5, "highest_NQR_line_MHz": 6.38}, "Pt1": {"Vzz_1e21_V_per_m2": -4.85, "asymmetry": 0.88, "Vzz_axis": "at 52° to its shortest bond (to Ni)"}, "Pt2": {"Vzz_1e21_V_per_m2": 3.83, "asymmetry": 0.7, "Vzz_axis": "at 66° to its shortest bond (to Ni)"}}}, "ground_state": {"method": "r²SCAN", "program": "our DFT code", "energy_above_hull_meV_per_atom": 49, "magnetic_order": "ferromagnetic"}, "notes_on_the_results": {"notes": ["By Löwdin's projections in our DFT code, Pt1's d orbitals hold 9.00 electrons, and dxy + dx²−y² − (dxz + dyz)/2 − dz² is +0.06, with z along the axis of Vzz; Pt2's d orbitals hold 9.02 electrons, and dxy + dx²−y² − (dxz + dyz)/2 − dz² is −0.07, with z along the axis of Vzz. These counts move charge from anions to cations, so they compare only between sites with like neighbours, and to about 0.03 electron. A positive imbalance makes Vzz more positive, but uneven p orbitals, which aren't counted, often outweigh it.", "The gradient at Pt1 and Pt2 is what is left of large parts that cancel.", "The gradient at Ni is less sure than the known error says. In our repeats of gradients over 0.3 × 10²¹ V/m² that passed our other checks, our DFT code's and VASP's sizes differed by over a quarter at 17 of 48 sites of Ni, against 4% of the sites of most other elements.", "At Fe and Ni, a coarser mesh of k-points may change the gradient by up to a quarter, or by 0.04 × 10²¹ V/m² where it is small.", "We haven't compared a gradient at Pt1 and Pt2 with measurement, so the known error doesn't cover it.", "Where the asymmetry is near 1, Vzz's sign and axis say little."]}, "run_times": {"this_property": ["Our DFT code, r²SCAN single point with electric field gradients (19 atoms, 864 k-points, spin-polarised): 5.5 min on 16 vCPUs (Intel Xeon).", "Our DFT code, r²SCAN single point with electric field gradients on a coarser k-mesh as a check (19 atoms, 392 k-points, spin-polarised): 2.4 min on 16 vCPUs (Intel Xeon).", "Our DFT code, r²SCAN single point (19 atoms, 392 k-points, spin-polarised): 2.7 min on 16 vCPUs (Intel Xeon).", "Together these used 2.8 vCPU-hours."]}}